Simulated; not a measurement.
{"formula": "Ti4Ni2O", "space_group": "Fd-3m", "property": "the elastic constants, and the bulk, shear and Young's moduli", "method": {"name": "small strains, starting from the crystal as relaxed in AM05", "program": "VASP 6.6.1", "run_in": "AM05", "as_run": ["VASP strained the relaxed crystal, in AM05."], "in_general": "The cell is strained slightly along each independent direction, its atoms are relaxed, and the elastic constants are read from the stresses, in the ground state's own method and magnetic order. The moduli are Hill's means for a dense polycrystal at 0 K. They say how a perfect crystal gives at first, and nothing of when it yields or breaks. Our DFT code, VASP or ABINIT gives the forces and stresses, and our own scripts fit the constants to them. Outside our DFT code they also relax the atoms, and they correct VASP's stress for its cutoff."}, "notes": ["VASP strained the relaxed crystal, in AM05."], "structure": {"origin_choice": 2, "cell": {"a": 11.176}, "sites": [["Ti", "16c", 0, 0, 0], ["Ti", "48f", 0.4423, 0.125, 0.125], ["Ni", "32e", 0.211, 0.211, 0.211], ["O", "16d", 0.5, 0.5, 0.5]], "relaxed_in": "AM05", "starting_structure": "a measured one from the Crystallography Open Database"}, "values": {"bulk_modulus_in_GPa": 189, "shear_modulus_in_GPa": 73, "Young's_modulus_in_GPa": 194}, "notes_on_the_results": {"notes": ["Elastic constants in GPa (atoms relaxed under strains of about 2%): C₁₁ = 278, C₁₂ = 145, C₄₄ = 77.7.", "A polycrystal, by Hill's mean: bulk modulus 189 GPa, shear modulus 72.9 GPa, Young's modulus 194 GPa, Poisson's ratio 0.33."]}, "run_times": {"this_calculation": ["The learned potential PET-OMat, finite-difference Hessian to precondition DFT's relaxation, 2 runs (28 atoms): 9 to 10 s each on 4 vCPUs (AMD EPYC).", "VASP, AM05 relaxation in a fixed cell for the elastic constants, 2 runs (28 atoms, 8×8×8 k-mesh): 82 min (5 steps) and 2.5 h (8 steps) on 32 vCPUs.", "Together these used 123 vCPU-hours."]}}